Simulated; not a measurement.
{"property": "capture of carriers at a defect's level", "host": "Hf₀.₅Zr₀.₅O₂ in hafnia's polar orthorhombic form, with Hf and Zr in alternate (001) planes", "formula": "HfZrO4", "space_group": "Pc", "defect": "C on a site of O next to Ga on a site of Hf", "symbol": "C_O–Ga_Hf", "level": "(0/-1)", "lies_on": "site 2 of O's 4 kinds (2 Hf and 1 Zr at a mean 2.11 Å in the crystal)", "method": "Every value is calculated by DFT, and not measured, in our plane-wave PAW DFT code. Each is under its method's name: the screened hybrid HSE06; DD-r²SCAN, which is r²SCAN with a share of 1/ε∞ = 0.205 of unscreened exact exchange; the middle-range hybrid HISS; or plain r²SCAN, whose gap is too narrow. The cell has 144 sites, on r²SCAN's lattice, with one mean-value k-point and smooth cutoffs centred on 510 eV (HSE06 and HISS) and 540 eV (DD-r²SCAN and r²SCAN). Each charge's start came from a search of many sites, shapes and spins in r²SCAN and HSE06, on an earlier build. HSE06 relaxed those starts. To find two states that a downhill path joins, one charge's structure is then given the other charge and relaxed. Each method relaxed both states at those spins, and followed each along the line through the minima, with closed shells kept unpolarised. Lower electronic states were searched for at both minima's structures, and not at the other points. The points take a looser SCF tolerance than the default, which moved a test's energy by under 0.2 meV. Where the carrier leaves its orbital on the defect, the difference of the two curves is extended as a straight line. Levels have Kumagai and Oba's correction (Phys. Rev. B 89, 195205), and count from that method's own band edges. The ions beyond the cell are added, as a second vibration that a point charge displaces, to the relaxation energies, Huang–Rhys factors, light, barriers and cross-sections. Cross-sections follow Alkauskas, Yan and Van de Walle (Phys. Rev. B 90, 075202), on each method's anharmonic curves. All take HSE06's electron–phonon coupling with the bands within 26 meV of the edge, uncorrected for the cell's charge, and a point charge's Sommerfeld factor at HSE06's harmonic mean mass. That analysis is by our own code. There is no spin–orbit coupling, dispersion term, vibrational entropy or narrowing of the gap by vibrations.", "lab_check": {"result": "This kind missed most of the marks that were set before it was compared with measurements. Only its levels passed. The figures are HSE06's, mostly for Si, Ge and GaN, and no gate oxide or silicon nitride was checked.", "levels": "Passed in HSE06 and DD-r²SCAN, and missed in the other two. 55 of 57 were found, and missed by 0.13 eV on average (10% of the gap), and by up to 0.67. DD-r²SCAN's missed by 0.13, HISS's by 0.18 and r²SCAN's by 0.28. Differences within a host missed by 0.14 eV, which is 90% of their mean size, though those over 0.2 eV had the right sign in 93% of pairs. The only three in oxides (Ga₂O₃ and ZnO) were all about 0.4 eV too shallow (34 to 71% of their depth). HSE06's gaps of GaN and AlN are 8% too narrow, and the other hybrids' 5 to 16% too wide. Oxides' gaps may be further off.", "relaxation_energies": "Missed. 20 were too large by 0.17 eV on average (53% of the measured mean), as an offset and not a factor, and the other hybrids' were larger still. In GaN about 0.07 eV of that comes from how the measured ones are defined. Changes within a host were good to 28%, and those over 0.1 eV had the right sign in 96% of pairs. Ten phonon energies were 37% too low, largely as they leave out the ions beyond the cell.", "light": "Missed. All 16 energies were too low, by 0.45 eV on average (17%; DD-r²SCAN's missed by 12% and HISS's by 11%) and by up to 1.3 in ZnO, though changes over 0.2 eV within a host all had the right sign. Ten widths in GaN were within 11% on average, but their order was unreliable.", "cross_sections": "Missed badly. 30 of 44 got a value. The 16 that release under three times their relaxation energy were off by a median factor of 10, and by up to 10⁵. The other 14 were off by a median factor of about 6,000, and by up to 10¹⁰ or more, nearly all too low, as were all 7 at attractive centres.", "barriers": "Missed. The cross-sections' own had a value for only 11, which missed by 0.02 eV on average, or as much as their size. Of the 16 classical barriers on the curves, 8 were under 0.1 eV, and the rest were 0.12 to 2.3 eV. So a high barrier or a small cross-section here doesn't show that the real capture is slow."}, "known_error": "A random sample, of 69 levels of 25 defects, was repeated in HSE06 in a cell about twice as large, at one k-point. In gaps over 2 eV the levels moved by 0.3% of the gap on average, the relaxation energies by 1.5% of their mean and the barriers by 5% of theirs. In narrower gaps those were 1.3%, 7% and 27%, the last mostly in a few cases. Cross-sections typically moved under twofold, but at worst by over 10⁵ (in Ge). By the later, fuller set of those repeats, about one in nine distances between the minima, and one in seven Huang–Rhys factors, moved by 10% or more. Searching 26 crossings in all coordinates changed their barriers by about 20% of their mean, and lowered 5 by over 0.1 eV. In a small cell, VASP's HSE06 repeated 172 sums of the two relaxation energies to 0.3% of their mean in the wider gaps, and to 0.5% in the narrower. In one more it ended in another electronic state, and was 55% higher. A barrier that rests on an extended curve is rough. Searching 61 defects again, with three times the random moves, found a lower state at 7 of their 183 stable charges (4%).", "definitions": "Q is the mass-weighted distance along the straight line from the higher charge's minimum (x = 0) to the lower's (x = 1). A charge's relaxation energy is its energy at the other's structure above its own minimum. Its phonon energy is from the cell's curvature along Q about that minimum, and its Huang–Rhys factor counts the phonons in its relaxation. A barrier on the curves is the least classical energy at which the two states meet, with the carrier at its band's edge. Tunnelling or a crossing off the line can make a real activation energy far lower, and a repulsive centre's field adds to it. Marcus's is (released − λ)²/4λ, for the mean relaxation energy λ, where the two are within twofold. A capture is inverted if it releases more than the final charge's relaxation energy. Light's energies are vertical ones, between the level and that band's edge. They're given where they lie in the gap and both charges keep the carrier on the defect, and don't show that it glows. A width is at half height, for a Gaussian. It takes one vibration along the line for all those in the cell, and so is narrower than they would give wherever soft and stiff ones both take part. A cross-section is for direct capture by many phonons alone, into one final structure, and is the coefficient over √(3kT/m), with the density-of-states mass. It leaves out capture through excited or hydrogen-like states, other vibrations, Auger capture and light, so a real one can be far larger. The carrier is taken to be in its band, though many oxides trap holes by themselves. A host's atom between the sites, with an empty site beside it, has sometimes just swung aside by about 1 Å, with its bonds whole. A small v is a vacancy.", "notes_with_values_in_HSE06_unless_they_name_another_method": ["In this host HSE06 traps a hole with no defect, about 0.35 eV from its band's edge. So a defect binds one only by as much as its level is deeper than that.", "Some of these results are doubtful; see the notes after them."], "band_gap_eV": {"HSE06": 5.62, "DD-r²SCAN": 6.33, "HISS": 6.49, "r²SCAN": 4.47}, "level_above_valence_band_eV": {"HSE06": 3.27, "DD-r²SCAN": 3.73, "HISS": 3.98, "r²SCAN": 2.53}, "distance_between_the_minima_u½Å": {"HSE06": 3.37, "DD-r²SCAN": 3.35, "HISS": 3.38, "r²SCAN": 3.18}, "longest_move_of_an_atom_Å": {"HSE06": 0.2, "DD-r²SCAN": 0.2, "HISS": 0.22, "r²SCAN": 0.19}, "part_of_each_relaxation_energy_from_ions_beyond_the_cell_eV": 0.29, "states": [{"charge": 0, "net_spin_μB": 1, "structure_in_HSE06": "One C lies 0.50 Å from a 3-fold site of O, with 1 O at 1.41 Å, 1 Ga at 2.01 Å, 1 Hf at 2.35 Å and 2 Zr at 2.43 to 2.89 Å. One Ga lies on a 7-fold site of Hf, with 1 C at 2.01 Å and 5 O at 2.02 to 2.18 Å. Those two atoms are 2.01 Å apart. Of the host's other atoms, these have drawn apart: Hf–O from 2.14 to 3.18 Å.", "relaxation_energy_eV": {"HSE06": 1.25, "DD-r²SCAN": 1.27, "HISS": 1.32, "r²SCAN": 1.16}, "phonon_energy_meV": {"HSE06": 28, "DD-r²SCAN": 28, "HISS": 28, "r²SCAN": 28}, "Huang_Rhys_factor": {"HSE06": 38.0, "DD-r²SCAN": 39.0, "HISS": 40.0, "r²SCAN": 35.0}}, {"charge": -1, "net_spin_μB": 0, "structure_in_HSE06": "One C lies 0.59 Å from a 3-fold site of O, with 1 O at 1.51 Å, 1 Ga at 1.99 Å, 2 Zr at 2.22 to 2.66 Å and 1 Hf at 2.29 Å. One Ga lies on a 7-fold site of Hf, with 5 O at 1.96 to 2.48 Å and 1 C at 1.99 Å. Those two atoms are 1.99 Å apart. Of the host's other atoms, these have drawn apart: Hf–O from 2.14 to 2.97 Å.", "relaxation_energy_eV": {"HSE06": 1.12, "DD-r²SCAN": 1.15, "HISS": 1.2, "r²SCAN": 1.04}, "phonon_energy_meV": {"HSE06": 26, "DD-r²SCAN": 26, "HISS": 27, "r²SCAN": 26}, "Huang_Rhys_factor": {"HSE06": 36.0, "DD-r²SCAN": 36.0, "HISS": 38.0, "r²SCAN": 33.0}}], "electron_capture": {"reaction": "C_O–Ga_Hf(0) + e⁻ → C_O–Ga_Hf(-1)", "centre": "neutral", "energy_released_eV": {"HSE06": 2.34, "DD-r²SCAN": 2.6, "HISS": 2.51, "r²SCAN": 1.94}, "Marcus's_barrier_eV": {"HSE06": 0.28, "DD-r²SCAN": 0.4, "HISS": 0.31, "r²SCAN": 0.16}, "emitted_light_eV": {"HSE06": 1.22, "DD-r²SCAN": 1.45, "HISS": 1.31, "r²SCAN": 0.9}, "its_width_at_0_K_eV": {"HSE06": 0.48, "DD-r²SCAN": 0.49, "HISS": 0.5, "r²SCAN": 0.47}, "absorbed_light_that_frees_the_carrier_eV": {"HSE06": 3.6, "DD-r²SCAN": 3.87, "HISS": 3.83, "r²SCAN": 3.1}, "doubts_on_the_cross_section": "With the coupling at C_O–Ga_Hf(0) instead, HSE06 gives 1.1e-19 cm².", "direct_multiphonon_cross_section_at_300_K_cm²": {"HSE06": 2.2e-18, "DD-r²SCAN": 7.9e-20, "HISS": 1.1e-18, "r²SCAN": 1.1e-16}, "its_range_among_the_hybrids_in_decades": 1.4, "in_HSE06": {"coupling_eV_per_u½Å": 0.033, "coupling_taken_at": "C_O–Ga_Hf(-1)", "Sommerfeld_factor_at_300_K": 1.0, "coefficient_at_300_K_cm³_per_s": 1.9e-11, "cross_section_cm²": {"150 K": 5.5e-19, "450 K": 9.1e-18}, "its_activation_energy_near_300_K_eV": 0.08}}, "hole_capture": {"reaction": "C_O–Ga_Hf(-1) + h⁺ → C_O–Ga_Hf(0)", "centre": "attractive", "energy_released_eV": {"HSE06": 3.27, "DD-r²SCAN": 3.73, "HISS": 3.98, "r²SCAN": 2.53}, "barrier_rests_on_an_extended_curve_in": "HSE06, DD-r²SCAN, HISS and r²SCAN", "Marcus's_barrier_eV": {"HSE06": 0.92, "DD-r²SCAN": 1.32, "HISS": 1.48, "r²SCAN": 0.46}, "emitted_light_eV": {"HSE06": 2.02, "DD-r²SCAN": 2.46, "HISS": 2.67, "r²SCAN": 1.37}, "its_width_at_0_K_eV": {"HSE06": 0.52, "DD-r²SCAN": 0.53, "HISS": 0.54, "r²SCAN": 0.51}, "absorbed_light_that_frees_the_carrier_eV": {"HSE06": 4.4, "DD-r²SCAN": 4.88, "HISS": 5.18, "r²SCAN": 3.57}, "doubts_on_the_cross_section": "An attractive centre often captures much faster through its hydrogen-like states.", "direct_multiphonon_cross_section_at_300_K_cm²": {"HSE06": 1.5e-22, "DD-r²SCAN": "under 1e-24", "HISS": "under 1e-24", "r²SCAN": 2e-18}, "in_HSE06": {"coupling_eV_per_u½Å": 0.013, "coupling_taken_at": "C_O–Ga_Hf(0)", "Sommerfeld_factor_at_300_K": 9.0, "coefficient_at_300_K_cm³_per_s": 1.1e-15, "cross_section_cm²": {"150 K": 5.3e-24, "450 K": 3.5e-21}, "its_activation_energy_near_300_K_eV": 0.18}}, "agreement_between_methods": {"the_level_lies": {"in the gap's upper half": "HSE06, DD-r²SCAN, HISS and r²SCAN"}, "the_lower_barrier_on_the_curves_is": {"the electron's": "HSE06, DD-r²SCAN, HISS and r²SCAN"}, "the_electron's_capture_is": {"inverted": "HSE06, DD-r²SCAN, HISS and r²SCAN"}, "the_hole's_capture_is": {"inverted": "HSE06, DD-r²SCAN, HISS and r²SCAN"}, "range_of_λ_among_the_hybrids_as_percent_of_its_mean": 6}, "atoms_in_HSE06": {"orbital_that_takes_the_carrier": "By Löwdin's projections at x = 0.5 and one k-point, which can make like atoms differ, it has 52% on C1 (mostly p), 9% on Hf1 (mostly d), 8% on Zr1 (mostly d), 6% on O1 (mostly p) and 6% on Zr2 (mostly d), and 1% on the half of the atoms that is furthest from the defect.", "bonds_and_near_distances_that_change_most_Å_from_0_to_-1": ["O6–Ga1 2.183 → 2.475", "Zr1–O7 2.318 → 2.577", "Zr2–C1 2.894 → 2.657", "Hf2–O1 3.182 → 2.966", "Zr1–C1 2.431 → 2.221", "C1–O1 1.415 → 1.506"], "columns": "atom | place at x = 0, in Å from the defect's middle | move to x = 1, in Å | moments at x = 0 and 1, in μB | Bader charges likewise", "nearest_atoms": ["C1 | -0.64 0.62 -0.46 | -0.11 -0.01 -0.10 | 0.53 0.00 | -0.42 -0.89", "Ga1 | 0.64 -0.62 0.46 | -0.13 0.14 0.06 | 0.03 0.00 | 1.84 1.79", "O1 | -2.03 0.36 -0.44 | -0.20 -0.01 0.03 | 0.11 0.00 | -1.28 -1.24", "O2 | 1.06 0.36 2.17 | -0.02 0.01 0.03 | 0.01 0.00 | -1.35 -1.36", "Hf1 | -2.10 2.26 0.39 | 0.02 -0.03 -0.01 | 0.08 0.00 | 2.68 2.65", "Zr1 | 0.17 2.04 -2.25 | -0.08 -0.14 0.10 | 0.07 0.00 | 2.67 2.60", "Zr2 | -2.37 -0.72 -2.36 | 0.06 0.04 0.07 | 0.04 0.00 | 2.72 2.69", "Hf2 | -4.91 -0.72 0.38 | 0.03 0.00 -0.01 | 0.00 0.00 | 2.75 2.75", "O7 | 1.80 3.08 -3.53 | 0.05 0.06 -0.04 | 0.00 0.00 | -1.38 -1.38"]}, "curves_in_HSE06": {"columns": "x | Q in u½Å | the cell's energy in eV above its own minimum, of C_O–Ga_Hf(0) | of C_O–Ga_Hf(-1). Brackets mark a point that the curve leaves out, as one charge's electrons are changing their state there or before it, and a dash one that wasn't obtained.", "points": ["-1.44 | -4.84 | 2.639 | (5.155)", "-1.10 | -3.69 | 1.429 | 3.703", "-0.74 | -2.50 | 0.620 | 2.524", "-0.37 | -1.26 | 0.150 | 1.567", "0.00 | 0.00 | 0.000 | 0.838", "0.25 | 0.84 | 0.063 | 0.478", "0.50 | 1.68 | 0.246 | 0.216", "0.75 | 2.53 | 0.547 | 0.055", "1.00 | 3.37 | 0.964 | 0.000", "1.40 | 4.72 | 1.871 | 0.152", "1.79 | 6.02 | (3.011) | 0.619", "2.17 | 7.29 | (4.318) | 1.421", "2.54 | 8.56 | – | 2.623"]}, "host_crystal": {"primitive_cell_Å": ["0.0000 5.0511 0.0000", "-0.0077 0.0000 5.0781", "5.2654 0.0000 -0.0080"], "supercell_matrix": [[-2, 1, -1], [1, -2, -1], [-1, -2, 1]], "nearest_image_Å": 12.5, "means_over_directions_in_r²SCAN": {"optical_permittivity": 4.88, "static_permittivity": 23.6, "mean_longitudinal_optical_phonon_meV": 83}, "masses_of_one_band_and_valley_in_HSE06": {"electron": {"density_of_states": 1.8, "harmonic_mean": 1.8}, "hole": {"density_of_states": 2.5, "harmonic_mean": 1.7}}}, "notes_on_the_results": {"notes_with_values_in_HSE06_unless_they_name_another_method": ["This C_O–Ga_Hf(0) lies 0.53 eV above the lowest that was found at that charge, and so is metastable. The level between the two charges' lowest states is at 3.81 eV from the valence band's edge.", "C_O–Ga_Hf(0) is never the lowest charge (a negative U), by at least 0.02 eV: +1 and -3 are equal at 3.58 eV from the valence band's edge, though their lowest states and its own aren't all on one kind of site.", "C_O–Ga_Hf(-1) is never the lowest charge (a negative U), by at least 0.25 eV: +1 and -3 are equal at 3.58 eV from the valence band's edge, though their lowest states and its own aren't all on one kind of site."]}, "run_times": ["HSE06 relaxation and search for lower electronic states in our DFT code, 4 runs (144 atoms): 30 to 41 s each on one H100.", "HSE06 in our DFT code: both charges' relaxations, the points of both curves, and the searches for lower electronic states (144 atoms): 225 s on one H100.", "HSE06 relaxation of the perfect supercell, and band edges in the primitive cell, in our DFT code (144 atoms): 24 s on one H200.", "HSE06 electron–phonon couplings with the band edges in our DFT code (144 atoms): 148 s on one H100.", "DD-r²SCAN in our DFT code: both charges' relaxations, the points of both curves, and the searches for lower electronic states (144 atoms): 302 s on one H100.", "DD-r²SCAN relaxation of the perfect supercell, and band edges in the primitive cell, in our DFT code (144 atoms): 24 s on one H200.", "HISS in our DFT code: both charges' relaxations, the points of both curves, and the searches for lower electronic states (144 atoms): 351 s on one H100.", "HISS relaxation of the perfect supercell, and band edges in the primitive cell, in our DFT code (144 atoms): 34 s on one H200.", "r²SCAN in our DFT code: both charges' relaxations, the points of both curves, and the searches for lower electronic states (144 atoms): 965 s on 32 vCPUs (Intel Xeon 6975P-C).", "r²SCAN relaxation of the perfect supercell, and band edges in the primitive cell, in our DFT code (144 atoms): 17 s on 32 vCPUs (AMD EPYC)."]}